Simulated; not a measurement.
{"formula": "V5Ge3C", "space_group": "P6_3/mcm", "property": "magnetocrystalline anisotropy and orbital moments", "method": {"name": "r²SCAN with spin–orbit coupling, in the projected form, by second variation, summed by tetrahedra, without the spins' canting", "program": "dft", "known_error": "On 20 ferromagnetic metals in our tests, given their measured structures and orders, it had the measured easy direction for 16 and the anisotropy constant within a factor of two for 10, but another order can reverse its sign. r²SCAN has no unique form for spins that can tilt. On 60 random magnets with small cells, in the DFT code but with smearing, older PAW data and coarser k-meshes, the spin–orbit part in its multicollinear form, which we trust less, differed from the projected form's by a median of 21%, and had the other sign for 6."}, "notes": ["The anisotropy is for 0 K, and includes the dipolar energy. We haven't tested the orbital moments against measurements."], "caution": "The crystal's structure or ground state is in some doubt; see the notes after the results.", "structure": {"cell": {"a": 7.216, "c": 5.069}, "sites": [["V", "4d", "1/3", "2/3", 0], ["V", "6g", 0.2252, 0, 0.25], ["Ge", "6g", 0.5942, 0, 0.25], ["C", "2b", 0, 0, 0]], "relaxed_in": "r²SCAN", "starting_structure": "a calculated one from the Open Quantum Materials Database"}, "values": {"anisotropy_constant_MJ_per_m3": 0.031, "anisotropy_energy_meV_per_magnetic_atom": 0.011, "easy_axis": "[110]", "hard_axis": "c", "direction_is_clear_of_the_k_point_error": false, "orbital_moments_μB": {"spins along [110]": {"V1": -0.009, "V2": -0.002}, "spins along [1 −1 0]": {"V1": -0.009, "V2": -0.003}}}, "ground_state": {"method": "r²SCAN", "program": "dft", "energy_above_hull_meV_per_atom": 21, "magnetic_order": "antiferromagnetic"}, "notes_on_the_results": {"notes": ["In the calculated order, spins are opposed in all of the V1–V1 pairs at 2.53 Å. An element's sites are numbered as they come in the structure. The real crystal's pattern can be another.", "Spin–orbit coupling is added to the collinear state by second variation. In r²SCAN the spin moments within atomic spheres are V1 ±0.90, V2 ±0.37 μB. The magnetic atoms are taken to be those of V1.", "The easiest direction comes out as [110]. Spins along [1 −1 0] cost 0.0111 meV per magnetic atom more, and along c, the hardest, 0.0375. The barrier between the first two is K = 0.031 MJ/m³, to within about 0.045 from the k-points and how they are summed. K is too near its error, so which direction is easier isn't settled. The order has less symmetry than the crystal, and these directions are for one of its domains.", "In meV per magnetic atom, the energy along [1 −1 0] less that along [110] is made of +0.0102 from spin–orbit coupling in second variation with smearing, +0.0032 from removing the smearing and −0.0023 from the dipolar fields between the atoms (without a sample's shape). Half the change in each element's spin–orbit energy is V +0.0119, Ge −0.0018, C +0.0000. That splits what two elements cause together equally between them, and would add up to the first part if second order were exact.", "Orbital moments are means over a site's atoms, projected on orthogonalised (Löwdin) atomic orbitals, in second variation, and positive where parallel to the atom's spin.", "The dipolar part is summed over the spin density of the run without spin–orbit coupling. It leaves out each atom's field on itself, taking an atom to be all the points that lie nearest to it. With touching spheres as the atoms, it would be −0.0022 meV per magnetic atom, in place of −0.0023.", "In its projected form, r²SCAN sees the spin density only along the direction that is being tested, so a tilt of the spins away from that direction has no exchange field. Symmetry lets the spins cant when they lie along some of these directions. The projected form leaves out the energy of that canting, which can exceed the whole anisotropy, and reverse its sign.", "The finest k-mesh has 1,200 points. The directions' energies are summed on it by tetrahedra, which have no smearing but converge more slowly with the k-mesh. The density, the spin and orbital moments and the elements' shares have a Gaussian smearing of 0.1 eV. The PAW data and the cutoff, of 429 eV, are the defaults of the DFT code.", "The remaining notes are on the crystal's structure and ground state.", "DFT often gives a metal weak moments that the real one lacks, so this one's may not be real."]}, "run_times": {"this_property": ["r²SCAN single point (18 atoms, 150 k-points, spin-polarised): 2.8 min on 8 vCPUs (Intel Xeon).", "NumPy and SciPy, dipolar sum over the spin density: 6 s on 8 vCPUs (Intel Xeon).", "r²SCAN single point with force-theorem magnetic anisotropy, continued from the converged state (18 atoms, 150 k-points, 1,200-point k-mesh for the non-self-consistent bands, spin-polarised): 8.1 min on 8 vCPUs (Intel Xeon).", "Together these used 88 vCPU-minutes."]}}